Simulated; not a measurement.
{"formula": "TlCu2RuCl8", "space_group": "P-1", "property": "Bader charges", "method": {"name": "r²SCAN+U+rVV10 (U = 3 eV on Cu), with Bader's analysis of the density", "program": "our DFT code", "known_error": "In our tests on over 100 crystals, our DFT code's and VASP's mean charges of an element differed by 0.01 e in the median, and by about 0.3 e at most, in perchlorates, where our DFT code's match a calculation with all the electrons."}, "notes": ["Sites are numbered by element in the order of the structure's list, and are given only where an element's atoms differ by 0.05 e or more.", "A Bader charge is not an oxidation state: in a salt it's usually smaller, and in an alloy it also counts how the atoms share the space.", "Our own script averages the atoms' charges, and gives any maximum of the density on a bond between two like atoms of a non-metal or metalloid to those atoms.", "The values leave out spin–orbit coupling.", "The remaining notes are on the crystal's structure and ground state.", "The magnetic orders were compared without spin–orbit coupling, which is strong on Ru, and can change which is lowest.", "r²SCAN+U+rVV10 can choose the wrong magnetic order, or give one to a crystal that really has none."], "caution": "The crystal's structure or ground state is in some doubt; see the notes after the results.", "values": {"mean_charges_e": {"Tl": 0.81, "Cu": 0.82, "Ru": 1.4, "Cl": -0.48}, "charges_of_unlike_sites_e": {"Cl1": -0.51, "Cl2": -0.42, "Cl3": -0.44, "Cl4": -0.55}, "mean_basin_volumes_Å3": {"Tl": 30.8, "Cu": 13.2, "Ru": 12.5, "Cl": 26.9}}, "structure": {"cell": {"a": 5.941, "b": 6.392, "c": 8.021, "alpha": 72.65, "beta": 80.69, "gamma": 84.79}, "sites": [["Tl", "1a", 0, 0, 0], ["Cu", "2i", 0.4754, 0.5236, 0.8091], ["Ru", "1g", 0, 0.5, 0.5], ["Cl", "2i", 0.0776, 0.5169, 0.7759], ["Cl", "2i", 0.1628, 0.8301, 0.3676], ["Cl", "2i", 0.3516, 0.3077, 0.4628], ["Cl", "2i", 0.5117, 0.7723, 0.9576]], "relaxed_in": "r²SCAN+U+rVV10 (U = 3 eV on Cu)", "starting_structure": "a calculated one from the Alexandria database"}, "ground_state": {"method": "r²SCAN+U+rVV10", "program": "our DFT code", "energy_above_hull_meV_per_atom": 47, "magnetic_order": "antiferromagnetic", "kind_of_order_is_decided_in_this_method": false}, "notes_on_the_results": {"notes": ["The remaining notes are on the crystal's structure and ground state.", "Started from a learned potential's guess instead, DFT relaxes the crystal into another form, with space group P-1 and 24.07 Å³ per atom, which is 4 meV per atom lower.", "The crystal has moments on Ru, which has no U, and in our tests on such compounds so narrow a gap in r²SCAN+U+rVV10 was typically a seventh of HSE06's."]}, "run_times": {"this_property": ["Our DFT code, r²SCAN+U+rVV10 single point with Bader charges (24 atoms, 168 k-points, spin-polarised): 6.1 min on 16 vCPUs (Intel Xeon)."]}}